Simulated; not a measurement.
{"formula": "Ba6AgIn3", "space_group": "P2_1/m", "property": "plasma frequency and Fermi velocity", "method": {"name": "r²SCAN", "program": "The DFT code and BoltzTraP2 26.3.1", "known_error": "In our tests on 28 metals, its plasma frequencies missed the measured ones by 13% in the median and were mostly too high, most of all in the magnets Fe and FeSn, at 1.7 and 2.6 times the measured."}, "notes": ["BoltzTraP2 interpolated the bands from 561 irreducible k-points. The sums over the Fermi surface are at 300 K, without spin–orbit coupling. The plasma frequency is Drude's, unscreened. All electrons are taken to have one mean free path λ, which isn't calculated. Correlations that make electrons heavier are left out."], "values": {"plasma_frequency_eV": 1.53, "rms_fermi_velocity_1e5_m_per_s": 2.35, "resistivity_times_mean_free_path_1e-16_ohm_m2": 53.3, "lowest_plasma_frequency_eV": 1.19, "highest_plasma_frequency_eV": 1.68, "resistivity_times_mean_free_path_along_best_axis_1e-16_ohm_m2": 45.2, "resistivity_times_mean_free_path_along_worst_axis_1e-16_ohm_m2": 82.6}, "structure": {"cell": {"a": 10.464, "b": 5.911, "c": 14.075, "beta": 112.57}, "sites": [["Ba", "2e", 0.0236, 0.25, 0.4196], ["Ba", "2e", 0.2547, 0.25, 0.9935], ["Ba", "2e", 0.3636, 0.25, 0.3593], ["Ba", "2e", 0.3758, 0.25, 0.6434], ["Ba", "2e", 0.6618, 0.25, 0.1717], ["Ba", "2e", 0.8322, 0.25, 0.8482], ["Ag", "2e", 0.5393, 0.25, 0.9043], ["In", "2e", 0.0618, 0.25, 0.7185], ["In", "2e", 0.7406, 0.25, 0.5321], ["In", "2e", 0.9872, 0.25, 0.147]], "relaxed_in": "r²SCAN", "starting_structure": "a calculated one from the Alexandria database"}, "ground_state": {"method": "r²SCAN", "program": "dft", "energy_above_hull_meV_per_atom": 42, "magnetic_order": "none"}, "notes_on_the_results": {"notes": ["The plasma frequency is 1.68 eV at 15° from a, 1.66 along b and 1.19 at 15° from the normal to the ab plane, with a root mean square of 1.53. On their own k-mesh, these sums have 0.65 states per eV and atom at the Fermi level.", "The resistivity times λ is 45.2 × 10⁻¹⁶ Ω m² along b, 45.3 at 7° from a and 82.6 at 7° from the normal to the ab plane, with a harmonic mean of 53.3."]}, "run_times": {"this_property": ["r²SCAN single point with band energies, 7 runs (20 atoms, 60 k-points): from 27 s (bands at 33 k-points) to 5.1 min (bands at 561 k-points) on 16 vCPUs, summing to 16 min.", "BoltzTraP2, band interpolation and Boltzmann transport, 4 runs (20 atoms): from 2 s (10 bands, 33 irreducible k-points) to 4 s (12 bands, 561 irreducible k-points) on 4 vCPUs (AMD EPYC), summing to 12 s.", "Together these used 4.3 vCPU-hours."]}}